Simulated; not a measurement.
{"step": "chd* → cyclo[CH2CHCHCHCHCH]* + H*", "covered_by": "Me-amd*, 5 in the cell, or 3.1 a nm²", "abbreviations": {"Me-amd": "N,N'-dimethylacetamidinate, C4H9N2", "chd": "1,3-cyclohexadiene, C6H8"}, "face": "Ru(0001)", "about": "Part of a network of reactions for the thermal atomic layer deposition of Ru on itself. The slab was cut from the crystal at rev-vdW-DF2's lattice (a = 2.711, c = 4.276 Å), and is 6.4 Å thick, with its lowest 50% of atoms held. In rev-vdW-DF2's tests of this slab with Cl, CO and an adatom, a finer k-mesh than the energies' moved an energy of adsorption by up to 0.01 eV (0.5%), a wider cell (where the site was the same) by 0.01 eV (0.6%), and more held layers by 0.07 eV (3.3%), where the percentages are of those energies' mean size.", "method": "Plane-wave PAW DFT in our DFT code. rev-vdW-DF2 made the structures and vibrations, from starts that learned potentials proposed, and r²SCAN+rVV10, optB88-vdW and RPBE are single points on those structures. optB88-vdW is close kin to rev-vdW-DF2, so their agreement shows little. RPBE has no dispersion, so it binds large fragments too weakly, to the slab and to each other. A star marks what is adsorbed. Energies are electronic, with no zero-point energy unless they say so. PET-MAD ran with D3 dispersion. The slab is Ru100, with its lowest 50 atoms held, in a cell of 1.59 nm² by 25 Å, with a dipole correction. Its k-mesh is 2×2 shifted for structures and 3×3 shifted for energies, which are extrapolated from a Gaussian smearing of 0.2 eV. Each energy had a search for lower electronic states. rev-vdW-DF2's also tested for a magnet, and the other methods have spin only where it found one. In a bond or a structure the slab's atoms are marked (s) and the layer's (l), and z is from the slab's highest atom under the layer alone. Atoms count as bonded within 1.22 times the sum of their covalent radii plus 0.1 Å, and hollows of different stacking aren't told apart. Wavenumbers are with the slab held still, so by the reduced mass the stretch of a bond to one of its atoms is too low, by up to about half where that atom is much the lighter. The layer is held still too, so the stretch of a heavy atom's bond to one of its light atoms can be several times too low. The layer's copies are spectators, and whatever the equation names is added to them. Every structure has that same count, which stay whole on the slab but are arranged anew, and its energy is taken against the layer alone, as its own search arranged it, which needn't be the lowest way. What is added can squeeze the spectators into the rest of a small cell, which can cost more than on a wide face at this coverage. Only a metal atom that is added, bare or in a complex, may bond to spectators, and not if one of its ligands is their like. Any other bond to one counts as another species, and so as another step. Whether such a layer would form, or last at a process's temperature, isn't tested here. Each reactant and product is at its lowest found, in a cell of its own with the whole layer.", "the_layer_alone_in_rev-vdW-DF2": {"copies_by_their_bonds": {"N to 1 Ru (×2)": 3, "N to 1 Ru; N to 2 Ru": 2}}, "search": "The learned potential PET-MAD began 18 scans and 40 guesses with the bonds half made, tried tops in 64 further arrangements of the spectators, and refined the lowest. DFT tried 2 of its lowest paths, and a lower one may exist. Moves between sites, of the spectators too, are taken to be faster than the step.", "known_errors": ["Against 15 barriers of small molecules on Ru, Rh, Ir and NiAl, derived from measurements (three are those of functionals that match molecular beams, one of them RPBE), the mean absolute error was 0.41 eV (46% of the mean size) in rev-vdW-DF2, 0.50 (55%) in r²SCAN+rVV10, 0.35 (39%) in optB88-vdW and 0.16 (18%) in RPBE. On average rev-vdW-DF2 put the 7 from the gas 0.56 eV (77%) too low, the 5 splittings on the surface 0.29 eV (31%) too low and the 3 recombinations 0.28 eV (22%) too high. In rev-vdW-DF2, 29 differences between them of over 0.2 eV (0.87 on average) were 58% off, and 86% had the right sign. So rev-vdW-DF2 missed our pass mark (0.2 eV and 25%, with differences under 50% off and 85% right in sign). RPBE met it. Trends between faces are barely tested. No measured case had a halogen, a precursor or a large ligand, or was on Mo or a silicide.", "That check is of clean faces. Among spectators only two values were checked, water's binding among O on Ru and CO's barrier to burning among O on Rh (with 0.44 of a layer, against the measured 0.5), and the mean absolute error was 0.18 eV (20% of the mean size) in rev-vdW-DF2, 0.33 (37%) in r²SCAN+rVV10, 0.18 (21%) in optB88-vdW and 0.27 (30%) in RPBE. These are too few for a pass.", "A lower arrangement may exist. A fragment that is no step's reactant has seldom had such a start.", "Of 161 random states and tops on covered faces, a search twice as long from another seed found one lower by over 0.1 eV for 29 (18%), by 1.12 eV at most, and only a higher one for 25. It found one for 1 of the 2 that had none.", "In 14 random cases with no spin in the narrower cells, VASP's r²SCAN+rVV10 gave the saddles' heights over their two ends within 0.008 eV of this program's on average (1.0% of their mean size), and 0.04 eV at worst."], "outcome": "The top is a saddle that was converged on DFT's forces, with a negative curvature along its mode. DFT relaxations from its two sides gave the structures before and after it. Those could stop at 0.05 eV/Å, so either may be a shelf and no true minimum.", "top_above_the_reactants_eV": {"covered": {"rev-vdW-DF2": 0.62, "r²SCAN+rVV10": 0.18, "optB88-vdW": 1.01, "RPBE": 3.31, "range": "3.13 eV, 245% of their mean size (0.83 eV without RPBE)"}, "clean": {"rev-vdW-DF2": 0.02, "r²SCAN+rVV10": 0.02, "optB88-vdW": 0.09, "RPBE": 0.1}}, "top_above_the_free_molecule_eV": {"covered": {"rev-vdW-DF2": 0.18, "r²SCAN+rVV10": -0.31, "optB88-vdW": 0.42, "RPBE": 3.51, "range": "3.82 eV, 346% of their mean size (0.73 eV without RPBE)", "signs": "differ"}, "clean": {"rev-vdW-DF2": -2.46, "r²SCAN+rVV10": -2.87, "optB88-vdW": -2.2, "RPBE": -0.62}}, "rise_of_the_top_from_the_clean_face_eV": {"rev-vdW-DF2": 2.64, "r²SCAN+rVV10": 2.56, "optB88-vdW": 2.62, "RPBE": 4.13, "range": "1.57 eV, 53% of their mean size (0.08 eV without RPBE)", "signs": "agree"}, "rates": {"about": "By transition-state theory, at kT/h over the highest in free energy of the top and the two sides, with no tunnelling, diffusion or count of equivalent paths. Where two fragments meet, a constant is per site, and is to be multiplied by both coverages. The adsorbate's atoms vibrate harmonically on a rigid slab, with imaginary modes and those under 50 cm⁻¹ raised to that, which understates the entropy of what is loosely bound. They leave out the layer's own vibrations and the entropy of its arrangements. The products apart have no energy here, so no rise to them is counted.", "°C": [200, 300, 400], "forward": {"rev-vdW-DF2_zero_point_change_to_the_top_eV": -0.13, "rev-vdW-DF2_prefactor_over_the_top_at_300_°C_per_s": "7.9e+09", "log10_rate_constant_per_s": {"rev-vdW-DF2": [4.8, 5.7, 6.3], "r²SCAN+rVV10": [9.5, 9.5, 9.6], "optB88-vdW": [0.6, 2.2, 3.3], "RPBE": [-23.9, -18.0, -13.9], "range": [33.4, 27.5, 23.5], "range_without_RPBE": [8.9, 7.3, 6.3]}}, "from_the_gas": {"about": "Of an ideal gas that is trapped at every collision, and then either leaves or takes this step, on 15 sites a nm². It assumes a free way to where the path begins, which may be a ready hole in the layer, so the real chance may be orders of magnitude lower.", "collisions_per_site_and_s_at_10_Pa": [9000.0, 8200.0, 7600.0], "log10_chance_per_collision_if_the_way_in_is_free": {"rev-vdW-DF2": [-7.1, -6.9, -6.6], "r²SCAN+rVV10": [-1.9, -2.5, -3.0], "optB88-vdW": [-9.6, -8.9, -8.4], "RPBE": [-42.6, -36.1, -31.6], "range": [40.7, 33.6, 28.6], "range_without_RPBE": [7.7, 6.4, 5.4]}}}, "in_rev-vdW-DF2": {"apart": {"chd*": "it lies clear of the slab", "H*": "H to 3 Ru"}, "along_the_path": {"before": {"eV_against_the_top_on_the_structures_mesh": -0.02, "parting_C10–H12_Å": 1.23, "bonded": "C to 1 Ru (×4); C to 2 Ru; H to 1 Ru"}, "top": {"eV_against_the_top_on_the_structures_mesh": 0.0, "parting_C10–H12_Å": 1.38, "bonded": "C to 1 Ru (×4); C to 2 Ru; H to 1 Ru"}, "after": {"eV_against_the_top_on_the_structures_mesh": -0.53, "parting_C10–H12_Å": 2.26, "bonded": "C to 1 Ru (×4); C to 2 Ru; H to 3 Ru"}}, "at_the_top": {"bonds_to_the_slab_Å": {"C1–Ru(s)": [2.11], "C3–Ru(s)": [2.44, 2.46], "C5–Ru(s)": [2.16], "C10–Ru(s)": [2.27], "H12–Ru(s)": [1.73], "C13–Ru(s)": [2.31]}, "own_bonds_Å": {"C1–C3": 1.44, "C3–C5": 1.44, "C5–C7": 1.51, "C7–C10": 1.51, "C10–H12": 1.38, "C1–C13": 1.45, "C10–C13": 1.47}, "bader_charge_e": -0.55, "bader_charges_e": {"C1": -0.13, "C3": -0.15, "C5": -0.12, "C7": 0.06, "C10": -0.08, "C13": -0.16}, "work_function_eV": {"the_layer_alone": 2.63, "with_it": 2.61}, "wavenumbers_cm-1": "582i 149 162 203 253 293 325 434 509 524 527 606 638 715 732 813 851 860 912 929 950 993 1060 1097 1107 1121 1169 1237 1271 1318 1329 1365 1383 1410 1714 2807 2953 3017 3055 3062 3085 3139", "to_the_nearest_spectators_Å": ["H14–H(l) 1.78", "H6–H(l) 1.80", "H4–C(l) 2.28"], "structure_Å": "C1 0.00 0.00 1.98; H2 0.83 -0.56 2.40; C3 0.03 1.44 1.89; H4 0.98 1.94 2.06; C5 -1.18 2.19 2.12; H6 -0.98 3.19 2.50; C7 -2.22 1.44 2.92; H8 -1.84 1.27 3.95; H9 -3.15 2.01 3.01; C10 -2.51 0.09 2.30; H11 -3.22 -0.53 2.87; H12 -3.48 0.46 1.38; C13 -1.30 -0.64 1.88; H14 -1.27 -1.71 2.10; Ru(s) 0.23 0.05 -0.12; Ru(s) -1.17 2.42 -0.02; Ru(s) -2.51 0.01 0.03; H(l) -1.47 -3.33 2.81; H(l) -1.09 4.63 3.58; C(l) 2.80 1.01 3.05"}}, "notes": ["chd* is bound differently on the clean face (C to 1 Ru (×3); C to 2 Ru; H to 1 Ru), so the two faces' values are of unlike states.", "Some of the clean face's values are from a cell of another width.", "In RPBE the reactant lies above the free molecule at this structure, so barriers and rates from that state mean little there."], "doubts": ["The barrier to getting through the layer from the gas has no estimate here, and may be what limits this step."], "run_times": ["a search for a fragment's layers with the learned potential PET-MAD (220 atoms): 5,787 s on 16 vCPUs (AMD EPYC).", "anneals by molecular dynamics, and relaxations with a learned potential, and not DFT (175 atoms): 136 s on one shared H100.", "relaxations with a learned potential, and not DFT (175 atoms): 3 s on one shared H100.", "rev-vdW-DF2 relaxation of a slab in our DFT code, 4 runs (175 atoms): 212 to 501 s each on 16 vCPUs (AMD EPYC).", "rev-vdW-DF2 single point on a slab in our DFT code, with a search for lower electronic states, 3 runs (175 to 189 atoms): 58 to 2,411 s each on 16 vCPUs (AMD EPYC, Intel Xeon).", "a search for a fragment's poses with the learned potential PET-MAD (114 atoms): 1,292 s on 16 vCPUs (Intel Xeon).", "a search for a step's saddles with the learned potential PET-MAD, 2 runs (114 to 189 atoms): 1,261 to 4,082 s each on 16 vCPUs (AMD EPYC).", "a search for a fragment's poses among spectators with the learned potential PET-MAD (189 atoms): 971 s on 16 vCPUs (AMD EPYC).", "rev-vdW-DF2 search for a saddle and its ends in our DFT code, with the learned potential PET-MAD choosing the steps (189 atoms): 2,438 s on 16 vCPUs (Intel Xeon).", "r²SCAN+rVV10 single point on a slab in our DFT code, with a search for lower electronic states, 2 runs (175 to 189 atoms): 311 to 356 s each on 16 vCPUs (AMD EPYC).", "optB88-vdW single point on a slab in our DFT code, with a search for lower electronic states, 2 runs (175 to 189 atoms): 117 to 251 s each on 16 vCPUs (AMD EPYC, Intel Xeon).", "RPBE single point on a slab in our DFT code, with a search for lower electronic states, 2 runs (175 to 189 atoms): 86 to 119 s each on 16 vCPUs (AMD EPYC).", "rev-vdW-DF2 force constants of an adsorbate by finite differences in our DFT code, 3 runs (189 atoms): 1,199 to 2,523 s each on 16 vCPUs (AMD EPYC, Intel Xeon)."]}